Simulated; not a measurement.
{"formula": "V4Fe4Ir5", "space_group": "I4/m", "property": "orbital make-up of the electronic states", "method": {"name": "r²SCAN, with Löwdin's projections of the states", "program": "our DFT code", "known_error": "In our tests on 61 crystals, our DFT code and VASP agreed within 0.05 eV on a centre and 1 point on a share nine times in ten, but another choice of orbitals often changes a share by 10 to 60% of itself, and typically moves a centre by 0.1 eV, or by 0.3 for an early metal's d and 0.7 for a metal's p."}, "notes": ["Our DFT code projects the states on free atoms' orbitals, made orthogonal by Löwdin's method, and our own script averages over energy, so counts and shares are approximate.", "A shell's centre is the mean energy of the middle 80% of its filled states, over all its element's atoms, and its marks are the means around their 10% and 90% points. Its count includes its share of the bonds, so a formally empty shell has one too.", "Energies are from the Fermi level, and states are counted down to −12 eV, or −17 for V 3d. A shell may have gaps between its marks, so its centre is a mean and needn't be a level. Weight in a distant band can pull a mark far out, and the centre too.", "Densities of states are of both spins, and are converged to about 5%, except beside narrow peaks and in dips. Those at the Fermi level are averaged over about 0.1 eV, so beside a steep edge they take in its tail.", "The rest of the states lies in shells that aren't named, such as most elements' outer s, or in no orbital, as between the atoms. Most metals' empty p shells aren't projected on, so their neighbours' counts and shares take in part of that weight.", "These states are calculated without spin–orbit coupling, which would split Ir 5d.", "The remaining notes are on the crystal's structure and ground state.", "r²SCAN puts the magnetic metals Cr, Fe and Co too low in energy beside many of their compounds, so one that has been made can seem unstable, most of all where that element is among its competing phases.", "r²SCAN can give a metal moments that are too large, or that the real one lacks, and can choose the wrong order."], "values": {"filled_shells": {"V 3d": {"electrons_per_atom": 3.9, "centre_eV": -2.32, "lower_mark_eV": -5.2, "upper_mark_eV": -0.4}, "Fe 3d": {"electrons_per_atom": 6.6, "centre_eV": -2.99, "lower_mark_eV": -4.9, "upper_mark_eV": -0.8}, "Ir 5d": {"electrons_per_atom": 8.0, "centre_eV": -3.62, "lower_mark_eV": -5.9, "upper_mark_eV": -1.2}}, "states_at_the_fermi_level_per_eV_per_atom": 0.81, "mean_states_per_eV_per_atom_in_ranges_from_the_fermi_level": {"−1.5 to 0 eV": 0.95, "−0.3 to 0 eV": 0.84, "0 to 0.3 eV": 0.73, "0 to 1.5 eV": 0.95}, "shares_at_the_fermi_level_percent": {"V 3d": 36, "Fe 3d": 30, "Ir 5d": 22, "the rest": 12}, "states_at_the_fermi_level_per_eV_per_atom_of_its_element": {"V 3d": 0.95, "Fe 3d": 0.79, "Ir 5d": 0.46}}, "structure": {"cell": {"a": 9.575, "c": 3.799}, "sites": [["V", "8h", 0.1356, 0.2358, 0], ["Fe", "8h", 0.083, 0.6092, 0], ["Ir", "2a", 0, 0, 0], ["Ir", "8h", 0.3039, 0.4435, 0]], "relaxed_in": "r²SCAN", "starting_structure": "a calculated one from the Alexandria database"}, "ground_state": {"method": "r²SCAN", "program": "our DFT code", "energy_above_hull_meV_per_atom": 115, "magnetic_order": "ferrimagnetic"}, "notes_on_the_results": {"notes": ["Within 1.5 eV of the Fermi level the density of states, per eV and atom and averaged over about 0.1 eV, is highest (1.35) at the upper end of that range. Within 1.5 eV of the Fermi level it is lowest (0.68) at +0.25 eV.", "The remaining notes are on the crystal's structure and ground state.", "The search of magnetic orders also led to another form, with space group C2/m and 13.40 Å³ per atom, which is 4 meV per atom lower."]}, "run_times": {"this_property": ["Our DFT code, r²SCAN single point with density of states (13 atoms, 10×10×10 k-mesh, 19×19×19 k-mesh for the density of states, spin-polarised): 8.3 min on 16 vCPUs (Intel Xeon)."]}}